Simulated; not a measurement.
{"formula": "Ca4TiN4", "space_group": "P-1", "property": "point defect", "of": {"defect": "Ti on Ca's site", "site": ["Ca", "2i", 0.2611, 0.7703, 0.5189]}, "method": {"name": "DD-RSH-CAM supercell at one k-point, with the atoms held where r²SCAN left them after a search in PBEsol, and corrected for its size", "program": "Our DFT code for the hybrid's energies, with VASP 6.6.1 for the search and the defect's orbitals, our DFT code for the band gap and the permittivities, and pydefect 0.10.1 for the correction", "known_error": "This sort of defect wasn't checked systematically, but donors' levels deeper than 0.1 eV were 0.4 eV from measured ones on average, and anion vacancies' 0.2 eV. Those checks against measurement, and any on this hybrid's levels in the notes, took its energies from VASP, and weren't repeated with our DFT code's, which are used here."}, "notes": ["Where Ti has a partly filled d or f shell, its levels are less sure, since its structures and spins come from semilocal functionals, and a hybrid too can misplace such a shell.", "Each charge's spin was chosen at a k-point that splits degenerate levels, and in PBEsol unless another came close there, so a higher one may be the true one. Only the nearest neighbours are listed, so longer bonds may be left out.", "The remaining notes are on the crystal's structure and ground state.", "The gap in r²SCAN is typically 20 to 30% too narrow, by our tests."], "caution": "Some of these results are doubtful; see the notes after them.", "values": {"host_band_gap_eV": 2.84, "stable_charges": [2, 1, 0], "further_charges_may_be_stable": true, "transition_levels": [{"charges": "+2/+1", "above_valence_band_eV": 2.4, "below_conduction_band_eV": 0.44}, {"charges": "+1/0", "above_valence_band_eV": null, "below_conduction_band_eV": null}]}, "structure": {"cell": {"a": 5.972, "b": 6.009, "c": 8.957, "alpha": 71.69, "beta": 79.55, "gamma": 67.97}, "sites": [["Ca", "2i", 0.2287, 0.4204, 0.3231], ["Ca", "2i", 0.2358, 0.9543, 0.1063], ["Ca", "2i", 0.2611, 0.7703, 0.5189], ["Ca", "2i", 0.2706, 0.5191, 0.9274], ["Ti", "2i", 0.284, 0.1523, 0.7435], ["N", "2i", 0.0294, 0.2916, 0.8898], ["N", "2i", 0.1186, 0.1674, 0.5718], ["N", "2i", 0.482, 0.3649, 0.696], ["N", "2i", 0.487, 0.824, 0.8639]], "relaxed_in": "r²SCAN", "starting_structure": "a measured one from the Crystallography Open Database"}, "ground_state": {"method": "r²SCAN", "program": "our DFT code", "energy_above_hull_meV_per_atom": 0, "magnetic_order": "none"}, "notes_on_the_results": {"notes": ["Charges from +2 to 0 were calculated, in a supercell of 54 atoms whose images lie 9.8 Å apart. There, at one mean-value k-point, away from Γ, VASP relaxed twelve defect structures with PBEsol, and then, with r²SCAN, the best at each charge that the defect held. A relaxation stops, often at its first step in the second functional, once it is predicted to gain under 4 meV more in the first or 8 meV in the second, and that gain is counted. One that runs out of steps may have up to 50 meV left. The size correction (after Kumagai and Oba) uses a static permittivity of 14.0 to 18.1 by axis. Of three sites it is on the one that is lowest at a charge of +2, by 0.15 and 0.54 eV in PBEsol. Its other charges were started only there, and on another site its levels may differ. Of the four sites that Ca has, only three were calculated.", "VASP then ran DD-RSH-CAM on three of the defect's structures and on the perfect cell, with the atoms held. Those are the states that were stable in r²SCAN or might become so, with any other spin that lay lowest in PBEsol but that neither of the two could hold, and the hybrid hasn't tested any other charge. The valence-band top is the perfect cell's highest level, moved by r²SCAN's step from its k-point to the true top, and the gap of 2.8 eV is DD-RSH-CAM's by our DFT code. DD-RSH-CAM's share of exact exchange falls from 100% at short range to 18% at long range, which is the inverse of the crystal's electronic permittivity, and is half way between at 0.4 Å. Where a band edge is made of d levels whose shell isn't full, DD-RSH-CAM's gap can be far too wide: by 1 to 3 eV in the monoxides from MnO to NiO (Liu et al., 2020, J. Phys.: Condens. Matter 32, 015502). In our tests it is 0.7 eV too wide in TiO₂, whose shell is empty, and in LiCoO₂, whose cobalt has no moment, it is 6.5 eV where HSE06 gives 4.2. Our DFT code then ran each of VASP's DD-RSH-CAM supercells again, with its own PAW files, starting from VASP's spins, and sought no other spin. The hybrid's energies and forces, the potentials for its size corrections and the perfect cell's levels are all our DFT code's. VASP's runs give only the shapes and heights of the defect's orbitals, which decide whether a state counts, and the atoms' shares of the spin.", "As the Fermi level rises through the gap, the defect's charge goes from +2 to +1, then 0. (+2/+1) lies 2.40 eV above the valence-band top and 0.44 eV below the conduction-band bottom. (+1/0) isn't settled: at a charge of 0, a further electron may well be held like the one before it, but this method can't show by how much. It isn't known whether the defect can turn negative.", "Counting from the valence-band top, the study from r²SCAN's energies, in HSE06's gap of 2.5 eV, has (+2/+1) at 1.91 eV; (+1/0) not settled. That puts (+2/+1) 0.57 eV below HSE06's conduction-band bottom. That study's energy at a charge of +1 isn't plain r²SCAN's, whose self-interaction tends to spread a carrier. The trapped electron's energy is taken from its orbital, as calculated in the same structure without that carrier. That study's figures are by VASP.", "At a charge of +2, it has 4 N at 1.95 to 2.03 Å, where Ca had 4 N at 2.38 to 2.47 Å, and one N atom has moved 0.7 Å towards the defect's site. At a charge of +1, with one unpaired electron and 76% of the atoms' spin on one Ti, it has 4 N at 1.93 to 2.22 Å, where Ca had 4 N at 2.38 to 2.47 Å.", "With self-interaction taken out, the study in r²SCAN traps an electron 0.57 eV from the conduction-band bottom, at a charge of +1. Methods can differ by half an eV or more on such a carrier, even on one structure."]}, "run_times": {"this_property": ["Our DFT code, r²SCAN DFPT permittivity and Born charges with their ground state (18 atoms, 60 k-points, further k-points of its own for the field's response): 24 s on 16 vCPUs (AMD EPYC).", "Our DFT code, RPA@r²SCAN dielectric matrix at one q-point with its ground state (18 atoms, 4 k-points, 1,177 empty bands, 150 eV screening cutoff): 41 s on 16 vCPUs (AMD EPYC).", "Our DFT code, DD-RSH-CAM single point (18 atoms, 32 k-points): 2.1 min on 16 vCPUs (AMD EPYC).", "Our DFT code, r²SCAN single point (18 atoms, 32 k-points): 10 s on 4 vCPUs (AMD EPYC).", "Our DFT code, HSE06 single point (18 atoms, 32 k-points): 2.0 min on 16 vCPUs (AMD EPYC).", "Our DFT code, r²SCAN single point with band energies (18 atoms, 75 k-points, bands at 4 k-points): 7 s on 16 vCPUs (AMD EPYC).", "Our DFT code, r²SCAN DFPT Γ-point phonons, permittivity and Born charges with their ground state (18 atoms, 60 k-points, further k-points of its own for the field's response): 84 s on 16 vCPUs (AMD EPYC).", "pydefect, finite-size charge corrections, 20 runs: 1 to 4 s each on 4 vCPUs, summing to 50 s.", "Our DFT code, DD-RSH-CAM single point of a supercell, 4 runs (54 atoms, 1 k-point): from 3.1 min to 14 min (both of those: spin-polarised) on 4 vCPUs (Intel Xeon), summing to 26 min.", "Its runs, timed or not, include those on the perfect crystal, and the semilocal search for the defect's structures."]}}